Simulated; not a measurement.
{"step": "Co(Me-amd)2* → Co(Me-amd)* + Me-amd*", "covered_by": "Si*, 24 in the cell, or 16.1 a nm²", "abbreviations": {"Me-amd": "N,N'-dimethylacetamidinate, C4H9N2"}, "face": "CoSi₂(111)", "about": "Part of a network of reactions for the thermal atomic layer deposition of CoSi2 on itself. The slab was cut from the crystal at rev-vdW-DF2's lattice (a = 5.349 Å), and is 10.7 Å thick, with its lowest 50% of atoms held and Si outermost. In rev-vdW-DF2 it had the lowest surface energy of 18 endings of 9 low-index faces that aren't polar, each in its smallest cell, at chemical potentials midway between those of the film's equilibria with its two neighbouring solids. In rev-vdW-DF2's tests of this slab with Cl, CO and an adatom, a finer k-mesh than the energies' moved an energy of adsorption by up to 0.02 eV (1.6%), a wider cell (where the site was the same) by 0.01 eV (1.2%), and more held layers by 0.09 eV (7.5%), where the percentages are of those energies' mean size.", "method": "Plane-wave PAW DFT in our DFT code. rev-vdW-DF2 made the structures and vibrations, from starts that learned potentials proposed, and r²SCAN+rVV10, optB88-vdW and RPBE are single points on those structures. optB88-vdW is close kin to rev-vdW-DF2, so their agreement shows little. RPBE has no dispersion, so it binds large fragments too weakly, to the slab and to each other. A star marks what is adsorbed. Energies are electronic, with no zero-point energy unless they say so. PET-MAD ran with D3 dispersion. The slab is Co48Si96, with its lowest 72 atoms held, in a cell of 1.49 nm² by 32.5 Å, with a dipole correction. Its k-mesh is 2×2 shifted for structures and 3×3 shifted for energies, which are extrapolated from a Gaussian smearing of 0.2 eV. Each energy had a search for lower electronic states. rev-vdW-DF2's also tested for a magnet, and the other methods have spin only where it found one. In a bond or a structure the slab's atoms are marked (s) and the layer's (l), and z is from the slab's highest atom under the layer alone. Atoms count as bonded within 1.22 times the sum of their covalent radii plus 0.1 Å, and hollows of different stacking aren't told apart. Wavenumbers are with the slab held still, so by the reduced mass the stretch of a bond to one of its atoms is too low, by up to about half where that atom is much the lighter. The layer is held still too, so the stretch of a heavy atom's bond to one of its light atoms can be several times too low. The layer serves as the surface. Its atoms stay near their places in the lowest arrangement found in which all touch the slab, and none of the slab's moves by over about 1.8 Å. Each energy is taken against that layer alone. Whatever the equation names is added to the whole layer. Whether such a layer would form, or last at a process's temperature, isn't tested here. Each reactant and product is at its lowest found, in a cell of its own with the whole layer.", "the_layer_alone_in_rev-vdW-DF2": {"copies_by_their_bonds": {"Si to 1 Si": 12, "Si to 1 Co and 3 Si": 12}, "contacts_of_bonding_length_between_copies": {"Si–Si": 36}}, "search": "The learned potential PET-MAD began 32 scans, and refined the lowest. Another search began from a low pose of Co(Me-amd)2* that DFT had relaxed. DFT tried only the lowest few paths, and a lower one may exist. Moves between sites are taken to be faster than the step.", "known_errors": ["Against 15 barriers of small molecules on Ru, Rh, Ir and NiAl, derived from measurements (three are those of functionals that match molecular beams, one of them RPBE), the mean absolute error was 0.41 eV (46% of the mean size) in rev-vdW-DF2, 0.50 (55%) in r²SCAN+rVV10, 0.35 (39%) in optB88-vdW and 0.16 (18%) in RPBE. On average rev-vdW-DF2 put the 7 from the gas 0.56 eV (77%) too low, the 5 splittings on the surface 0.29 eV (31%) too low and the 3 recombinations 0.28 eV (22%) too high. In rev-vdW-DF2, 29 differences between them of over 0.2 eV (0.87 on average) were 58% off, and 86% had the right sign. So rev-vdW-DF2 missed our pass mark (0.2 eV and 25%, with differences under 50% off and 85% right in sign). RPBE met it. Trends between faces are barely tested. No measured case had a halogen, a precursor or a large ligand, or was on Mo or a silicide.", "In all 26 whole reactions that were checked against tabulated enthalpies (of metal halides, carbonyls and RuO₄), all four methods put the way from the gaseous precursor to the film too far uphill, by a mean 1.6 to 1.9 eV a molecule (47% to 57% of the mean size). Their spread doesn't show this error, and how it's shared among the steps is unknown.", "That check is of clean faces. Among spectators only two values were checked, water's binding among O on Ru and CO's barrier to burning among O on Rh (with 0.44 of a layer, against the measured 0.5), and the mean absolute error was 0.18 eV (20% of the mean size) in rev-vdW-DF2, 0.33 (37%) in r²SCAN+rVV10, 0.18 (21%) in optB88-vdW and 0.27 (30%) in RPBE. These are too few for a pass.", "A lower arrangement may exist. A fragment that is no step's reactant has seldom had such a start.", "Of 161 random states and tops on covered faces, a search twice as long from another seed found one lower by over 0.1 eV for 29 (18%), by 1.12 eV at most, and only a higher one for 25. It found one for 1 of the 2 that had none.", "In 14 random cases with no spin in the narrower cells, VASP's r²SCAN+rVV10 gave the saddles' heights over their two ends within 0.008 eV of this program's on average (1.0% of their mean size), and 0.04 eV at worst."], "outcome": "The top is a saddle that was converged on DFT's forces, with a negative curvature along its mode. DFT relaxations from its two sides gave the structures before and after it. Those could stop at 0.05 eV/Å, so either may be a shelf and no true minimum.", "top_above_the_reactants_eV": {"covered": {"rev-vdW-DF2": 0.76, "r²SCAN+rVV10": 0.93, "optB88-vdW": 0.75, "RPBE": 0.56, "range": "0.37 eV, 49% of their mean size (0.18 eV without RPBE)"}}, "top_above_the_free_molecule_eV": {"covered": {"rev-vdW-DF2": -3.15, "r²SCAN+rVV10": -3.11, "optB88-vdW": -3.2, "RPBE": -1.01, "range": "2.19 eV, 84% of their mean size (0.09 eV without RPBE)", "signs": "agree"}}, "rates": {"about": "By transition-state theory, at kT/h over the highest in free energy of the top and the two sides, with no tunnelling, diffusion or count of equivalent paths. Where two fragments meet, a constant is per site, and is to be multiplied by both coverages. The adsorbate's atoms vibrate harmonically on a rigid slab, with imaginary modes and those under 50 cm⁻¹ raised to that, which understates the entropy of what is loosely bound. They leave out the layer's own vibrations and the entropy of its arrangements. The products apart have no energy here, so no rise to them is counted.", "°C": [200, 300, 400], "forward": {"rev-vdW-DF2_zero_point_change_to_the_top_eV": -0.02, "rev-vdW-DF2_prefactor_over_the_top_at_300_°C_per_s": "6.2e+12", "log10_rate_constant_per_s": {"rev-vdW-DF2": [4.9, 6.3, 7.3], "r²SCAN+rVV10": [3.1, 4.8, 6.0], "optB88-vdW": [5.0, 6.4, 7.4], "RPBE": [7.1, 8.1, 8.8], "range": [4.0, 3.3, 2.8], "range_without_RPBE": [1.9, 1.6, 1.4]}}, "from_the_gas": {"about": "Of an ideal gas that is trapped at every collision, and then either leaves or takes this step, on 15 sites a nm².", "collisions_per_site_and_s_at_10_Pa": [5300.0, 4800.0, 4500.0], "log10_chance_per_collision": {"rev-vdW-DF2": [0.0, 0.0, 0.0], "r²SCAN+rVV10": [0.0, 0.0, 0.0], "optB88-vdW": [0.0, 0.0, 0.0], "RPBE": [-0.8, -2.3, -3.4], "range": [0.8, 2.3, 3.4], "range_without_RPBE": [0.0, 0.0, 0.0]}}}, "in_rev-vdW-DF2": {"apart": {"Co(Me-amd)2*": "Co to 4 Si; N to 1 Si (×2)"}, "along_the_path": {"before": {"eV_against_the_top_on_the_structures_mesh": -0.77, "parting_Co1–N12_Å": 2.03, "bonded": "Co to 4 Si; N to 1 Si (×2)"}, "top": {"eV_against_the_top_on_the_structures_mesh": 0.0, "parting_Co1–N12_Å": 2.87, "bonded": "Co to 4 Si; N to 1 Si (×3); C to 1 Si"}, "after": {"eV_against_the_top_on_the_structures_mesh": -0.26, "parting_Co1–N12_Å": 3.73, "bonded": "Co to 4 Si; N to 1 Si (×3); C to 1 Si"}}, "at_the_top": {"bonds_to_the_slab_Å": {"Co1–Si(l)": [2.11, 2.25, 2.28, 2.28], "N6–Si(l)": [1.88], "C7–Si(l)": [2.41], "N12–Si(l)": [2.06], "N21–Si(l)": [1.85]}, "own_bonds_Å": {"C2–N6": 1.45, "N6–C7": 1.34, "C7–C8": 1.49, "C7–N12": 1.32, "N12–C13": 1.45, "C17–N21": 1.46, "N21–C22": 1.35, "C22–C23": 1.5, "Co1–N27": 1.91, "C22–N27": 1.33, "N27–C28": 1.47}, "bader_charge_e": -1.79, "bader_charges_e": {"Co1": -0.35, "C2": 0.34, "N6": -1.39, "C7": 1.02, "C8": 0.02, "N12": -1.3, "C13": 0.35, "C17": 0.32, "N21": -1.39, "C22": 1.0, "C23": 0.02, "N27": -1.11, "C28": 0.32}, "work_function_eV": {"the_layer_alone": 5.13, "with_it": 3.27}, "wavenumbers_cm-1": "48 56 61 75 79 99 103 119 137 143 146 151 169 176 185 200 207 221 226 234 244 252 272 313 323 328 332 391 412 537 542 554 559 573 640 788 819 928 964 1004 1006 1029 1047 1074 1077 1090 1097 1110 1112 1128 1140 1159 1222 1346 1350 1362 1371 1381 1390 1406 1410 1413 1418 1422 1427 1430 1433 1435 1442 1447 1452 1458 1482 1499 1547 2888 2897 2897 2900 2939 2942 2946 2950 2955 2975 2996 3003 3005 3012 3015 3051 3057 3075", "structure_Å": "Co1 0.00 0.00 3.46; C2 0.39 -4.04 5.24; H3 -0.32 -4.38 4.48; H4 1.01 -4.90 5.53; H5 -0.20 -3.70 6.11; N6 1.20 -2.96 4.70; C7 1.92 -2.15 5.50; C8 2.20 -2.43 6.94; H9 2.23 -3.51 7.13; H10 3.16 -1.98 7.24; H11 1.41 -1.99 7.57; N12 2.28 -1.08 4.82; C13 3.10 -0.03 5.39; H14 2.72 0.28 6.38; H15 4.16 -0.33 5.48; H16 3.07 0.85 4.73; C17 -4.01 -0.67 5.15; H18 -4.19 -1.65 4.70; H19 -4.89 -0.03 4.93; H20 -3.92 -0.81 6.23; N21 -2.78 -0.12 4.59; C22 -2.00 0.68 5.36; C23 -2.60 1.38 6.54; H24 -2.33 0.88 7.49; H25 -2.22 2.41 6.60; H26 -3.69 1.43 6.47; N27 -0.72 0.82 5.03; C28 0.07 1.80 5.78; H29 1.11 1.74 5.46; H30 0.02 1.62 6.87; H31 -0.28 2.83 5.58; Si(l) 1.31 -1.85 3.19; Si(l) -2.17 -0.34 2.85; Si(l) 0.02 -0.31 1.38; Si(l) 1.18 1.64 2.46"}}, "notes": ["Each method takes the free molecule at its own lowest spin, with 1 unpaired electron in rev-vdW-DF2, but 3 in r²SCAN+rVV10. On the surface they all began from rev-vdW-DF2's spin, so one that favours another may bind it too weakly, by up to several tenths of an eV.", "On the clean face's lowest proposed path DFT found no saddle, as it only falls towards the products, so there is no top to compare."], "doubts": ["Some of these results are doubtful; see the notes after them."], "notes_on_the_results": {"doubts": ["On a rigid slab the saddle has no imaginary mode, so its lowest one is left out of the rates."]}, "run_times": ["a search for a fragment's layers with the learned potential PET-MAD (179 atoms): 16,302 s on 16 vCPUs (Intel Xeon).", "anneals by molecular dynamics, and relaxations with a learned potential, and not DFT (168 atoms): 153 s on one shared H100.", "relaxations with a learned potential, and not DFT (168 atoms): 1 s on one shared H100.", "rev-vdW-DF2 relaxation of a slab in our DFT code, 3 runs (168 atoms): 102 to 139 s each on 16 vCPUs (AMD EPYC).", "rev-vdW-DF2 single point on a slab in our DFT code, with a search for lower electronic states, 3 runs (168 atoms): 45 to 819 s each on 16 vCPUs (AMD EPYC, Intel Xeon).", "a search for a fragment's poses with the learned potential PET-MAD (199 atoms): 3,224 s on 16 vCPUs (AMD EPYC).", "a search for a step's saddles with the learned potential PET-MAD, 3 runs (199 atoms): 2,580 to 6,713 s each on 16 vCPUs (Intel Xeon).", "rev-vdW-DF2 search for a saddle and its ends in our DFT code, with the learned potential PET-MAD choosing the steps, 3 runs (199 atoms): 5,026 to 9,666 s each on 16 vCPUs (Intel Xeon).", "r²SCAN+rVV10 single point on a slab in our DFT code, with a search for lower electronic states, 2 runs (168 to 199 atoms): 731 to 737 s each on 16 vCPUs (Intel Xeon).", "optB88-vdW single point on a slab in our DFT code, with a search for lower electronic states, 2 runs (168 to 199 atoms): 122 to 198 s each on 16 vCPUs (AMD EPYC, Intel Xeon).", "RPBE single point on a slab in our DFT code, with a search for lower electronic states, 2 runs (168 to 199 atoms): 120 to 157 s each on 16 vCPUs (AMD EPYC, Intel Xeon).", "a run of our DFT code that needed more memory (199 atoms): 432 s on 16 vCPUs (Intel Xeon).", "rev-vdW-DF2 single point on a slab in our DFT code, with a search for lower electronic states (199 atoms): 462 s on 32 vCPUs (AMD EPYC).", "rev-vdW-DF2 force constants of an adsorbate by finite differences in our DFT code, 6 runs (199 atoms): 971 to 2,059 s each on 16 vCPUs (AMD EPYC, Intel Xeon)."]}